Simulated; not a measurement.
{"formula": "Ca4Al6WO16", "space_group": "I-43m", "property": "relaxed structure and ground state", "method": {"name": "PBEsol", "program": "dft", "in_general": "The crystal is relaxed with density functional theory in a plane-wave PAW code, using PBEsol, a GGA functional, with spin. DFT starts from a learned potential's guess (PET-MAD or PET-OMat) where that lies near the starting structure, and from the starting structure too where the guess goes far. A few collinear magnetic orders are tried wherever a moment survives, and the relaxation keeps the starting symmetry unless such an order lowers it. All this is at 0 K, for perfectly ordered crystals, without zero-point energy, spin–orbit coupling, a Hubbard U or long-range dispersion forces."}, "values": {"volume_Å3_per_atom": 15.22, "density_g_per_cm3": 3.08, "formation_energy_eV_per_atom": -2.955, "band_gap_eV": 3.99, "least_direct_gap_eV": 3.99, "magnetic_order": "none"}, "structure": {"cell": {"a": 9.367}, "sites": [["Ca", "8c", 0.2487, 0.2487, 0.2487], ["Al", "12d", 0.25, 0.5, 0], ["W", "2a", 0, 0, 0], ["O", "8c", 0.1096, 0.1096, 0.1096], ["O", "24g", 0.1539, 0.1539, 0.5454]], "relaxed_in": "PBEsol", "starting_structure": "a calculated one from the Materials Project", "before_relaxation": {"space_group": "I-43m", "cell": {"a": 9.46}, "sites": [["Ca", "8c", 0.249, 0.249, 0.249], ["Al", "12d", 0.25, 0.5, 0], ["W", "2a", 0, 0, 0], ["O", "8c", 0.1104, 0.1104, 0.1104], ["O", "24g", 0.1534, 0.1534, 0.5437]]}}, "notes_on_the_results": {"notes": ["Relaxed Ca₄Al₆WO₁₆: space group I-43m, 27 atoms in the primitive cell, 15.22 Å³ per atom, 3.08 g/cm³", "Neighbours: Ca has 7 O (1 at 2.26, 3 at 2.30 and 3 at 3.05 Å). Al has 4 O at 1.75 Å [AlO₄ tetrahedron, angles 105 to 118°]. W has 4 O at 1.78 Å [WO₄ tetrahedron]. O1 has 1 W at 1.78 Å and 1 Ca at 2.26 Å. O2 has 2 Al at 1.75 Å (142° apart) and 2 Ca at 2.30 and 3.05 Å. The shortest Al–Al distance is 3.31 Å and Ca–Al 3.31 Å.", "Formation energy: −2.955 eV per atom, from fcc Ca (space group Fm-3m), fcc Al (space group Fm-3m), bcc W (space group Im-3m) and O₂ molecules.", "Magnetism: no moments survive from a start with parallel spins.", "Band gap (PBEsol): 3.99 eV, direct, at Γ."]}, "run_times": {"this_calculation": ["The learned potential PET-MAD, first guess at the structure, which DFT may not use (27 atoms): 17 s on 4 vCPUs (AMD EPYC).", "PBEsol single point, 2 runs (27 atoms): 14 s (5×5×5 k-mesh) and 21 s (3×3×3 k-mesh, spin-polarised) on 4 vCPUs (AMD EPYC).", "PBEsol relaxation (27 atoms, 3×3×3 k-mesh, 6 steps): 13 s on 4 vCPUs (AMD EPYC).", "PBEsol single point with band energies, 2 runs (27 atoms, 3×3×3 k-mesh): 10 s (bands at 2 k-points) and 30 s (bands at 22 k-points) on 4 vCPUs (AMD EPYC).", "Together these used 7.0 vCPU-minutes."]}}